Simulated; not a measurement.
{"formula": "ZrP2O7", "space_group": "Pnnm", "property": "band gap under pressure", "method": {"name": "r²SCAN, from cells of slightly less and more volume with the shape and atoms relaxed, at 0 K", "program": "dft", "known_error": "In our tests of r²SCAN on nine mostly stiff crystals without moments, the gap's dE/d ln V was on average 1.0 eV from the measured one and its dE/dP 7 meV per GPa, though a soft crystal's error per GPa can be many times that."}, "notes": ["The remaining notes are on the crystal's structure and ground state.", "A real form can lie above another if it is made at high pressure or temperature. DFT can also misrank two forms, as r²SCAN puts rutile above anatase, and hcp Co above bcc.", "The gap in r²SCAN is typically 20 to 30% too narrow, by our tests."], "caution": "Some of these results are doubtful; see the notes after them.", "structure": {"cell": {"a": 6.797, "b": 8.482, "c": 5.442}, "sites": [["Zr", "2a", 0, 0, 0], ["P", "4g", 0.1889, 0.3932, 0], ["O", "2c", 0, 0.5, 0], ["O", "4g", 0.1189, 0.2242, 0], ["O", "8h", 0.198, 0.933, 0.2691]], "relaxed_in": "r²SCAN", "starting_structure": "a measured one from the Crystallography Open Database"}, "values": {"gap_slope_with_pressure_meV_per_GPa": 48.9, "gap_slope_with_log_volume_eV": -7.4, "least_direct_gap_slope_with_log_volume_eV": -7.4, "hydrostatic_bulk_modulus_GPa": 151}, "measured": ["Measured on ZrP2O7 (Pa-3): bulk modulus 39 GPa."], "ground_state": {"method": "r²SCAN", "program": "dft", "energy_above_hull_meV_per_atom": 19, "band_gap_eV": 4.9, "magnetic_order": "none"}, "notes_on_the_results": {"notes": ["With 2% less and more volume (steps of 0.02 in ln V), and the shape and atoms relaxed, the pressure changes by +3.16 and −2.89 GPa, which is a bulk modulus of 151 GPa. Each 1% of volume changes a by 0.33%, b by 0.31% and c by 0.36%.", "The r²SCAN gap changes by +146 meV when squeezed and by −150 meV when stretched, so dE/d ln V is −7.40 eV and dE/dP is 48.9 meV per GPa.", "The gap stays direct, so the least direct gap has nearly the same slope.", "Its elastic constants didn't settle whether the structure is mechanically stable, and these results are for it with its symmetry kept.", "The remaining notes are on the crystal's structure and ground state.", "Its volume ends 6% larger than in the measured structure from which it began, which is beyond the usual error.", "The crystal lies 19 meV per atom above another structure of this formula, one built by analogy with a form of HfP₂O₇, in space group P2_1/c."]}, "run_times": {"this_property": ["r²SCAN relaxation in a fixed cell, 6 runs (20 atoms, 120 k-points): from 10 s (2 steps) to 23 s (5 steps) on 16 vCPUs (AMD EPYC), summing to 89 s.", "r²SCAN single point with band energies, 3 runs (20 atoms, 36 k-points, bands at 47 k-points): 7 to 8 s each on 16 vCPUs (AMD EPYC), summing to 23 s.", "Together these used 30 vCPU-minutes."]}}